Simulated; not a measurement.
{"formula": "InAlP2", "space_group": "P-4m2", "property": "a dopant's or impurity's charge states, levels and formation energy", "of": {"defect": "Ga on In's site"}, "series": ["Guests on In's site in InAlP2 (P-4m2)", "Ga on In's site in different crystals"], "results": {"r²SCAN": {"method": {"name": "r²SCAN supercell at one k-point, searched from several starting structures in PBEsol, corrected for its size, and set against HSE06's band edges, with the energies of the states that are stable or nearly so from a larger supercell of 96 atoms", "program": "VASP 6.6.1 for the supercells and the alignment of the band edges, and our DFT code for the host's permittivities, gap in HSE06 and competing phases, with our own scripts for the search, the relaxations and the size correction", "known_error": "As it's run here, against 16 measured levels of s and p elements on a site (12 in Si or Ge), this method was 0.09 eV off on average, or 7% of the gap (34% at worst), where guessing mid-gap is 31% off. That passed our mark. It gave no value for 2 more. The tests of the method as it's run here weren't blind: the calculation, and our rules for which values count, were refined after results on those cases had been seen, though nothing was fitted to them. Formation energies were checked only for 8 interstitial 3d metals in Si, and were 0.43 eV (16%) from measured ones on average, and mostly too low.", "formation_energies": "They are VASP's, all lowered by 0.01 eV, which is our DFT code's difference from it on single points at a charge of 0, each with its own elements. That is because VASP's PAW files here are lighter."}, "values": {"host_band_gap_in_HSE06_eV": 2.27, "stable_charges": [0], "transition_levels": [], "formation_energy_with_fermi_level_at_valence_band_top_eV": {"0": 0.04}, "formation_energy_with_fermi_level_in_mid_gap_eV": 0.04, "growth_for_these_energies": {"favours_the_defect": "most", "chemical_potentials_from_elements_at_0_K_eV": {"Ga": -0.29, "In": 0.0}, "in_equilibrium_with": ["the phases into which the crystal would decompose, in its place", "solid InP from the Materials Project", "solid GaP from the Materials Project"]}}, "bader_charges": {"method": "Bader's partition of r²SCAN's density in our DFT code, on VASP's structures and spins, in units of e. They are usually much smaller than formal charges.", "by_the_cell's_charge": {"0": {"guest": 0.94, "atom_that_it_replaces": 0.97, "nearest_neighbours": [{"element": "P", "count": 4, "mean_charge": -1.56, "in_the_perfect_crystal": -1.59}]}}}, "second_code": {"method": "Our DFT code repeated the stable states in r²SCAN as single points on VASP's structures and spins, with its own PAW files and its own energies of the elements. It then searched each for a lower electronic state, with the spin free and the atoms held. The structures, the band edges, any change in a larger supercell and any hydrogen-like estimate are taken from the first calculation, so those aren't checked.", "formation_energy_from_the_elements_in_mid_gap": {"VASP_eV": -0.24, "dft_eV": -0.25, "difference_as_percent": -4.5}, "search_by_charge": {"0": "It found no state more than 0.05 eV lower."}}}, "HSE06": {"method": {"name": "HSE06 supercell at one k-point, with the atoms relaxed from where r²SCAN left them after a search in PBEsol, and corrected for its size, with r²SCAN's changes of energy in a larger supercell of 96 atoms", "program": "Our DFT code, after the semilocal runs in VASP 6.6.1, with our own scripts for the search, the relaxations and the size correction", "known_error": "As it's run here, against 18 measured levels of s and p elements on a site (13 in Si or Ge), this method was 0.08 eV off on average, or 9% of the gap (36% at worst), and mostly too high, where guessing mid-gap is 32% off. That passed our mark. The tests of the method as it's run here weren't blind: the calculation, and our rules for which values count, were refined after results on those cases had been seen, though nothing was fitted to them."}, "values": {"host_band_gap_eV": 2.27, "stable_charges": [0], "transition_levels": []}}, "DD-RSH-CAM": {"method": {"name": "DD-RSH-CAM supercell at one k-point, with the atoms relaxed from where r²SCAN left them after a search in PBEsol, and corrected for its size, with r²SCAN's changes of energy in a larger supercell of 96 atoms", "program": "Our DFT code, after the semilocal runs in VASP 6.6.1, with our own scripts for the search, the relaxations and the size correction", "known_error": "As it's run here, against 16 measured levels of s and p elements on a site (13 in Si or Ge), this method was 0.10 eV off on average, or 10% of the gap (42% at worst), and mostly too high, where guessing mid-gap is 31% off. That passed our mark. It gave no value for 2 more. The tests of the method as it's run here weren't blind: the calculation, and our rules for which values count, were refined after results on those cases had been seen, though nothing was fitted to them."}, "values": {"host_band_gap_eV": 2.38, "stable_charges": [0], "transition_levels": []}}}, "agreement": "The functionals r²SCAN, HSE06 and DD-RSH-CAM agree that this defect stays neutral, with no donor or acceptor level. These results aren't independent: the hybrids start from r²SCAN's structures and spins, or from each other's, and try no other charge, and r²SCAN takes HSE06's band edges.", "formation_energy_from_the_elements_in_mid_gap": {"about": "The guest comes from its element at 0 K, and any atom that it replaces returns to its own, so no compound limits their chemical potentials. The Fermi level is in the middle of HSE06's gap, and each method has its own lowest charge there. The elements have r²SCAN's structures and magnetic orders in each method, but for weak moments and moves worth under 0.05 eV, and any change that r²SCAN found in a larger supercell is added in each. Unless it's noted otherwise, the r²SCAN and rev-vdW-DF2 values are VASP's, shifted by our DFT code's difference from it on single points in r²SCAN. The HSE06 value comes from the same code and supercells as its levels, with no dispersion forces. The rev-vdW-DF2 value comes from single points in VASP on r²SCAN's structures and spins, at each charge within 0.5 eV of the lowest in r²SCAN. HSE06's and rev-vdW-DF2's formation energies haven't been checked against measurements.", "r²SCAN": {"program": "VASP, shifted towards our DFT code", "charge": 0, "energy_eV": -0.25}, "HSE06": {"program": "our DFT code", "charge": 0, "energy_eV": -0.33, "by_charge_with_fermi_level_at_valence_band_top_eV": {"0": -0.33}}, "rev-vdW-DF2": {"program": "VASP, shifted towards our DFT code", "charge": 0, "energy_eV": -0.45}, "agreement": {"on_the_sign": "they agree", "spread_eV": 0.2, "spread_as_percent_of_the_mean_size": 58}}, "explaining_quantities": {"about": "These are for the first supercell, and the charges that came out stable, except those whose energy is only an estimate. Each functional relaxes from the last one's structure, and stops once it's predicted to gain under 8 meV more (16 in r²SCAN, after its first step), so distances may be a few hundredths of an Å off its own minimum, or still the last one's. One k-point can split bonds that should be equal, by as much as 6% for a soft centre in a narrow gap, and so a splitting of that size doesn't show a real distortion. A guest's move off its site may be false too. Orbitals are Kohn–Sham ones at the supercell's one k-point, which misses the band edges, and count from that functional's own valence-band top with no correction for the cell's charge, so they aren't transition levels. The nearest atoms needn't all be bonded.", "host_band_edges_on_r²SCAN's_structure_with_the_mean_potentials_aligned": {"r²SCAN": {"valence_band_top_eV": 0.0, "conduction_band_bottom_eV": 1.92}, "HSE06": {"valence_band_top_eV": -0.27, "conduction_band_bottom_eV": 2.0}}, "host_static_permittivity_in_r²SCAN_principal_values": [10.9, 10.9, 11.0], "r²SCAN": {"moments_and_shares": "within VASP's atomic spheres", "nearest_atoms_of_the_replaced_atom_Å": {"P": [2.54, 2.54, 2.54, 2.54]}, "by_charge": {"0": {"no_atom_moved_in_this_functional": true, "nearest_atoms_Å": {"P": [2.39, 2.39, 2.39, 2.39]}, "guest_off_its_site_Å": 0.0, "largest_move_of_a_host_atom_Å": 0.15, "the_cell's_moment_μB": 0, "highest_filled_orbital": {"eV": -0.37, "percent_on_the_guest": 0}, "lowest_empty_orbital": {"eV": 2.13, "percent_on_the_guest": 6}}}}, "HSE06": {"moments_and_shares": "Hirshfeld's and Voronoi's, in our DFT code", "nearest_atoms_of_the_replaced_atom_Å": {"P": [2.54, 2.54, 2.54, 2.54]}, "by_charge": {"0": {"nearest_atoms_Å": {"P": [2.4, 2.4, 2.4, 2.4]}, "guest_off_its_site_Å": 0.0, "largest_move_of_a_host_atom_Å": 0.14, "the_cell's_moment_μB": 0, "highest_filled_orbital": {"eV": -0.42, "percent_on_the_guest": 0}, "lowest_empty_orbital": {"eV": 2.53, "percent_on_the_guest": 3}}}}, "DD-RSH-CAM": {"moments_and_shares": "Hirshfeld's and Voronoi's, in our DFT code", "nearest_atoms_of_the_replaced_atom_Å": {"P": [2.54, 2.54, 2.54, 2.54]}, "by_charge": {"0": {"nearest_atoms_Å": {"P": [2.4, 2.4, 2.4, 2.41]}, "guest_off_its_site_Å": 0.0, "largest_move_of_a_host_atom_Å": 0.14, "the_cell's_moment_μB": 0, "highest_filled_orbital": {"eV": -0.41, "percent_on_the_guest": 0}, "lowest_empty_orbital": {"eV": 2.65, "percent_on_the_guest": 3}}}}}, "structure": {"host": {"relaxed_in": "r²SCAN", "relaxed_by": "our DFT code", "cell": {"a": 4.016, "c": 5.694}, "sites": [["In", "1a", 0, 0, 0], ["Al", "1c", 0.5, 0.5, 0.5], ["P", "2g", 0, 0.5, 0.2724]], "starting_structure": "a calculated one, made by putting other elements into a structure from the Materials Project or the Crystallography Open Database and relaxing it with the learned potential PET-OMat"}, "defect_in_r²SCAN": {"supercell_vectors_Å": [[-4.016, -8.033, -5.694], [4.016, -8.033, 5.694], [-8.033, 4.016, 5.694]], "the_16_nearest_atoms_from_the_guest_by_charge_Å": {"0": [["P", 1.89, 0.0, -1.45], ["P", -1.89, 0.0, -1.45], ["P", -0.01, 1.9, 1.45], ["P", 0.0, -1.9, 1.45], ["Al", 1.99, 1.98, 2.81], ["Al", -1.99, -1.99, 2.81], ["Al", 1.99, -1.99, 2.81], ["Al", 1.99, 1.99, -2.81], ["Al", 1.98, -1.99, -2.81], ["Al", -1.98, 2.0, -2.81], ["Al", -1.99, 1.99, 2.81], ["In", -3.98, 0.01, 0.01], ["Al", -1.99, -1.99, -2.82], ["In", 4.0, -0.01, -0.02], ["In", -0.01, -4.01, 0.0], ["In", 0.01, 4.01, 0.0]]}}}, "notes": {"on all the methods": ["Charges from +2 to −2 were calculated, in a supercell of 48 atoms whose images lie 10.6 Å apart. There, at one mean-value k-point, away from Γ, VASP relaxed 22 defect structures with PBEsol, and then, with r²SCAN, the best at each charge that the defect held. A relaxation stops, often at its first step in the second functional, once it is predicted to gain under 4 meV more in the first or 8 meV in the second (16 after its first step), and that gain is counted. One that runs out of steps may have up to 50 meV left. The size correction (after Kumagai and Oba) uses a static permittivity of 10.9 to 11.0 by axis. Of the structures in PBEsol, 4 began from random distortions, at a charge of 0. Where PBEsol left other forms near the best there, the lowest few were relaxed in r²SCAN too. Last, one in PBEsol began from the best structure of a nearby charge. That stage found no clearly lower state that is counted.", "An electron that might trap itself beside it wasn't sought.", "Only the nearest neighbours are listed, so longer bonds may be left out.", "Every value leaves out spin–orbit coupling, which in r²SCAN narrows the host's gap by 0.05 eV (3%).", "The host was relaxed with its symmetry kept. On a coarser k-mesh that both codes took, VASP's gap with the supercell's PAW files differs from our DFT code's in HSE06 by +0.003 eV (+0.1%), and in DD-RSH-CAM by +0.011 eV (+0.5%).", "DD-RSH-CAM's share of exact exchange comes from the electronic permittivity in r²SCAN, and wasn't made self-consistent. Fitted to the screening in the random-phase approximation on r²SCAN's bands, its inverse range is 1.22 Å⁻¹.", "The search can still miss a lower structure. In 91 settled defects of a random sample, twelve further random starting structures at each charge that they held lowered the least energy at some Fermi level by over 0.1 eV in 11, in r²SCAN's first supercell. The median of those falls was 0.4 eV (17% of the gap), and the largest 1.9 eV. Counting unstable charges too, 27 of 424 states fell by over 0.1 eV. This record's values include no such further random structures.", "To scale any error here, 0.1 eV is 4.4% of this crystal's gap in HSE06. The tests and other runs of ours that the methods' notes cite mostly used earlier builds of the programs."], "on r²SCAN": ["Aligned by the mean electrostatic potential, HSE06's valence-band top lies 0.27 eV below r²SCAN's, and its conduction-band bottom 0.08 eV above r²SCAN's, whose gap is 1.92 eV with the supercell's settings. Unless it is said below, a deep level stays put while those edges move, so its depth changes by that edge's shift.", "With r²SCAN, VASP also relaxed the states that are stable or nearly so in a larger supercell, of 96 atoms whose images lie 13.9 Å apart, and corrected them likewise. That changed their energies by −0.01 eV at 0. The results include those changes, while the structures are the first cell's. Any other charge takes the change of the nearest one that was repeated. Counting from the valence-band top, the first cell alone gave no level in the gap.", "The defect is neutral at every Fermi level, with no level in the gap.", "At a charge of 0, it has 4 P at 2.39 Å, where In had 4 P at 2.54 Å.", "These energies put the crystal 14 meV per atom above its competing phases of other formulas, which is within the functional's error, so it is taken as level with them, which narrows the chemical potentials' range or fixes them.", "With the Fermi level at the valence-band top, the formation energy is 1.23 eV at a charge of +2. By these runs that charge is never stable, and in a larger cell the defect may not keep it.", "The chemical potentials rest on energies at 0 K in r²SCAN, by our DFT code, of the elements, the host and any competing phases, each relaxed within its symmetry and searched for lower magnetic states in small cells. Those phases were picked from lists of known and predicted crystals by earlier calculations and learned potentials' estimates, so one may have been missed. Unmeasured cells that seem to be only the host with a little of the guest weren't counted.", "The formation energy depends only on the difference between the two chemical potentials, and other pairs may give the same."], "on HSE06": ["Our DFT code then relaxed the perfect cell and two of the defect's structures in HSE06, on the same lattice. The perfect cell's atoms hardly moved. The valence-band top and the gap of 2.27 eV are HSE06's by our DFT code for the crystal's own cell, whose atoms were relaxed likewise, but on a k-mesh and with its symmetry kept. That hardly changed the gap.", "At each structure's end our DFT code searched for a lower electronic state, with the net spin free. The atoms were held in that search, so it can miss a state that is lower only once they have moved. For the states that count it found none more than 0.03 eV lower.", "With r²SCAN, VASP also relaxed the states that are stable or nearly so in a larger supercell, of 96 atoms whose images lie 13.9 Å apart, and corrected them likewise. That changed their energies by −0.01 eV at 0. HSE06 wasn't run in that cell, and its energies at those charges are given the same changes. Any other charge takes the change of the nearest one that was repeated.", "The defect is neutral at every Fermi level, with no level found in the gap. No positive state was found to be stable in the gap. No negative state was found to be stable in the gap.", "Counting from the valence-band top, the study from r²SCAN's energies, in the same gap, has no level in the gap.", "At a charge of 0, it has 4 P at 2.40 Å, where In had 4 P at 2.54 Å.", "The defect's own relaxation in HSE06 gained 0.01 eV at +2 and 0.01 eV at 0."], "on DD-RSH-CAM": ["Our DFT code then relaxed the perfect cell and two of the defect's structures in DD-RSH-CAM, on the same lattice. The perfect cell's atoms moved by up to 0.01 Å, which gained 0.00 eV, and the defect's structures were given the same moves beforehand. The valence-band top and the gap of 2.38 eV are DD-RSH-CAM's by our DFT code for the crystal's own cell, whose atoms were relaxed likewise, but on a k-mesh and with its symmetry kept. That hardly changed the gap. DD-RSH-CAM's share of exact exchange falls from 100% at short range to 12% at long range, which is the inverse of the crystal's electronic permittivity, and is half way between at 0.4 Å.", "At each structure's end our DFT code searched for a lower electronic state, with the net spin free. The atoms were held in that search, so it can miss a state that is lower only once they have moved. For the states that count it found none more than 0.03 eV lower.", "With r²SCAN, VASP also relaxed the states that are stable or nearly so in a larger supercell, of 96 atoms whose images lie 13.9 Å apart, and corrected them likewise. That changed their energies by −0.01 eV at 0. DD-RSH-CAM wasn't run in that cell, and its energies at those charges are given the same changes. Any other charge takes the change of the nearest one that was repeated.", "The defect is neutral at every Fermi level, with no level found in the gap. No positive state was found to be stable in the gap. No negative state was found to be stable in the gap.", "Counting from the valence-band top, the study from r²SCAN's energies, in HSE06's gap of 2.3 eV, has no level in the gap.", "At a charge of 0, it has 4 P at 2.41 Å, where In had 4 P at 2.54 Å.", "The defect's own relaxation in DD-RSH-CAM gained 0.01 eV at +2 and 0.01 eV at 0."]}, "run_times": ["HSE06 single point, with a search for lower states, in our DFT code (48 atoms): 66 s on 8 vCPUs (AMD EPYC).", "HSE06 relaxation, with a search for lower states, in our DFT code, 3 runs (48 atoms): 31 to 275 s each on 8 vCPUs (AMD EPYC, Intel Xeon).", "HSE06 band edges of the host in our DFT code (4 atoms): 3 s on 16 vCPUs (AMD EPYC).", "HSE06 relaxation of the host's own cell in our DFT code (4 atoms): 10 s on 8 vCPUs (Intel Xeon).", "HSE06 band edges of the host in our DFT code (4 atoms): 5 s on 8 vCPUs (AMD EPYC).", "DD-RSH-CAM single point, with a search for lower states, in our DFT code (48 atoms): 85 s on 8 vCPUs (AMD EPYC).", "DD-RSH-CAM relaxation, with a search for lower states, in our DFT code, 3 runs (48 atoms): 56 to 352 s each on 8 vCPUs (AMD EPYC, Intel Xeon).", "DD-RSH-CAM band edges of the host in our DFT code (4 atoms): 5 s on 16 vCPUs (AMD EPYC).", "DD-RSH-CAM relaxation of the host's own cell in our DFT code (4 atoms): 28 s on 8 vCPUs (Intel Xeon).", "DD-RSH-CAM band edges of the host in our DFT code (4 atoms): 12 s on 8 vCPUs (Intel Xeon).", "HSE06 single point of a reference in our DFT code, 2 runs (1 to 4 atoms): 15 to 23 s each on 8 vCPUs (AMD EPYC).", "r²SCAN single point, with a search for lower states, in our DFT code, 2 runs (48 atoms): 31 to 45 s each on 8 vCPUs (Intel Xeon).", "r²SCAN single point of a reference in our DFT code, 2 runs (1 to 4 atoms): 4 to 6 s each on 8 vCPUs (AMD EPYC)."]}